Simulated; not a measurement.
{"formula": "Cu2Al2SeS3", "space_group": "C2", "property": "shifts of the vibrations at Γ with pressure", "method": {"name": "harmonic modes at Γ, from force constants by perturbation theory in r²SCAN, in cells with 2% less and more volume, with the shape and atoms relaxed", "program": "The DFT code, with our own scripts for the modes and their slopes", "known_error": "In our tests on 14 insulators without moments, half of 62 measured slopes, all under 10 cm⁻¹ per GPa, were met within 0.4, and nine in ten within 1.1."}, "notes": ["A Grüneisen parameter is −d ln ν/d ln V, and a slope is that times the frequency over the bulk modulus, both at zero pressure and 0 K.", "In our tests, two codes' Grüneisen parameters differed by up to 0.15 for lines above 170 cm⁻¹, and mostly by up to 0.4 for those from 90 to 150, and none under 90 was compared. For a line near 90 cm⁻¹ that pressure softens fast, they were −5.9 and −4.4.", "Polar modes are taken at their transverse frequencies.", "The cell's angles change too, so the axes' changes needn't add up to the volume's.", "The remaining notes are on the crystal's structure and ground state.", "r²SCAN puts Cu's and Ag's filled d levels too high, so such a compound's gap is typically 0.6 to 1.1 eV too narrow, and can close."], "structure": {"cell": {"a": 11.871, "b": 5.365, "c": 5.369, "beta": 116.57}, "sites": [["Cu", "4c", 0.1321, 0, 0.8676], ["Al", "4c", 0.1274, 0.5205, 0.3839], ["Se", "2a", 0, 0.2625, 0], ["S", "2b", 0, 0.7578, 0.5], ["S", "4c", 0.2501, 0.2652, 0.7413]], "relaxed_in": "r²SCAN", "starting_structure": "a calculated one from the Open Quantum Materials Database"}, "values": {"highest_mode_slope_cm-1_per_GPa": 7.5, "highest_mode_gruneisen_parameter": 1.45, "least_gruneisen_parameter_of_modes_from_50_cm-1": -0.5, "modes": [{"frequency_cm-1": 75, "symmetry": "B", "allowed_in": "Raman and infrared", "gruneisen_parameter": -0.5, "slope_cm-1_per_GPa": -0.5, "kinetic_energy_and_motion": "Cu 74%"}, {"frequency_cm-1": 80, "symmetry": "A", "allowed_in": "Raman and infrared", "gruneisen_parameter": -0.1, "slope_cm-1_per_GPa": -0.1, "kinetic_energy_and_motion": "Cu 76%"}, {"frequency_cm-1": 104, "symmetry": "A", "allowed_in": "Raman and infrared", "gruneisen_parameter": 1.6, "slope_cm-1_per_GPa": 1.9, "kinetic_energy_and_motion": "Cu 86%"}, {"frequency_cm-1": 109, "symmetry": "B", "allowed_in": "Raman and infrared", "gruneisen_parameter": 0.8, "slope_cm-1_per_GPa": 1.1, "kinetic_energy_and_motion": "Cu 48%, Se 22%, Al 20%"}, {"frequency_cm-1": 131, "symmetry": "B", "allowed_in": "Raman and infrared", "gruneisen_parameter": 0.9, "slope_cm-1_per_GPa": 1.5, "kinetic_energy_and_motion": "Cu 43%, Al 24%, S 19%"}, {"frequency_cm-1": 140, "symmetry": "A", "allowed_in": "Raman and infrared", "gruneisen_parameter": 1.7, "slope_cm-1_per_GPa": 2.8, "kinetic_energy_and_motion": "Cu 56%, Al 19%, S 19%"}, {"frequency_cm-1": 181, "symmetry": "A", "allowed_in": "Raman and infrared", "gruneisen_parameter": 0.68, "slope_cm-1_per_GPa": 1.5, "kinetic_energy_and_motion": "Se 38%, Al 26%, S 19%"}, {"frequency_cm-1": 188, "symmetry": "B", "allowed_in": "Raman and infrared", "gruneisen_parameter": 2.04, "slope_cm-1_per_GPa": 4.6, "kinetic_energy_and_motion": "Se 68%, Cu 23%"}, {"frequency_cm-1": 206, "symmetry": "B", "allowed_in": "Raman and infrared", "gruneisen_parameter": 1.51, "slope_cm-1_per_GPa": 3.7, "kinetic_energy_and_motion": "S 42%, Al 26%, Cu 24%; stretches Cu–S"}, {"frequency_cm-1": 244, "symmetry": "A", "allowed_in": "Raman and infrared", "gruneisen_parameter": 1.04, "slope_cm-1_per_GPa": 3.0, "kinetic_energy_and_motion": "S 51%, Al 27%"}, {"frequency_cm-1": 266, "symmetry": "A", "allowed_in": "Raman and infrared", "gruneisen_parameter": 2.23, "slope_cm-1_per_GPa": 7.1, "kinetic_energy_and_motion": "S 83%; stretches Cu–S"}, {"frequency_cm-1": 270, "symmetry": "B", "allowed_in": "Raman and infrared", "gruneisen_parameter": 2.08, "slope_cm-1_per_GPa": 6.7, "kinetic_energy_and_motion": "S 80%; stretches Cu–S"}, {"frequency_cm-1": 282, "symmetry": "B", "allowed_in": "Raman and infrared", "gruneisen_parameter": 1.7, "slope_cm-1_per_GPa": 5.7, "kinetic_energy_and_motion": "S 93%; stretches Cu–S"}, {"frequency_cm-1": 293, "symmetry": "A", "allowed_in": "Raman and infrared", "gruneisen_parameter": 1.26, "slope_cm-1_per_GPa": 4.4, "kinetic_energy_and_motion": "S 77%, Al 15%"}, {"frequency_cm-1": 312, "symmetry": "B", "allowed_in": "Raman and infrared", "gruneisen_parameter": 1.08, "slope_cm-1_per_GPa": 4.0, "kinetic_energy_and_motion": "S 43%, Al 31%, Se 26%"}, {"frequency_cm-1": 392, "symmetry": "A", "allowed_in": "Raman and infrared", "gruneisen_parameter": 1.18, "slope_cm-1_per_GPa": 5.5, "kinetic_energy_and_motion": "Al 72%, S 22%"}, {"frequency_cm-1": 396, "symmetry": "B", "allowed_in": "Raman and infrared", "gruneisen_parameter": 1.35, "slope_cm-1_per_GPa": 6.4, "kinetic_energy_and_motion": "S 56%, Al 40%; stretches Al–S"}, {"frequency_cm-1": 422, "symmetry": "B", "allowed_in": "Raman and infrared", "gruneisen_parameter": 1.28, "slope_cm-1_per_GPa": 6.5, "kinetic_energy_and_motion": "Al 65%, S 35%; stretches Al–S"}, {"frequency_cm-1": 427, "symmetry": "A", "allowed_in": "Raman and infrared", "gruneisen_parameter": 1.49, "slope_cm-1_per_GPa": 7.6, "kinetic_energy_and_motion": "Al 50%, S 50%; stretches Al–S"}, {"frequency_cm-1": 434, "symmetry": "A", "allowed_in": "Raman and infrared", "gruneisen_parameter": 1.33, "slope_cm-1_per_GPa": 6.9, "kinetic_energy_and_motion": "Al 66%, S 34%; stretches Al–S"}, {"frequency_cm-1": 437, "symmetry": "B", "allowed_in": "Raman and infrared", "gruneisen_parameter": 1.45, "slope_cm-1_per_GPa": 7.5, "kinetic_energy_and_motion": "S 51%, Al 49%; stretches Al–S"}], "bulk_modulus_GPa": 84, "percent_change_of_axes_for_1_percent_of_volume": {"a": 0.31, "b": 0.35, "c": 0.36}}, "ground_state": {"method": "r²SCAN", "program": "dft", "energy_above_hull_meV_per_atom": 5, "magnetic_order": "none"}, "notes_on_the_results": {"notes": ["A separate calculation of its harmonic spectrum, by frozen waves, found no imaginary mode at its own wavevectors."]}, "run_times": {"this_property": ["r²SCAN relaxation in a fixed cell, 5 runs (8 atoms, 245 k-points): from 28 s (2 steps) to 73 s (4 steps) on 4 vCPUs, summing to 3.4 min.", "r²SCAN relaxation in a fixed cell, 2 runs (8 atoms, 245 k-points): 7 s (1 step) and 13 s (3 steps) on 16 vCPUs (AMD EPYC).", "r²SCAN DFPT Γ-point phonons with their ground state, 3 runs (8 atoms, 96 k-points): 20 s each on 16 vCPUs (AMD EPYC), summing to 60 s.", "Together these used 35 vCPU-minutes."]}}